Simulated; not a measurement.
{"formula": "C5H10N2O8Zn", "space_group": "P-1", "property": "orbital make-up of the electronic states", "method": {"name": "r²SCAN+rVV10, with Löwdin's projections of the states", "program": "our DFT code", "known_error": "In our tests on 61 crystals, our DFT code and VASP agreed within 0.05 eV on a centre and 1 point on a share nine times in ten, but another choice of orbitals often changes a share by 10 to 60% of itself, and typically moves a centre by 0.1 eV, or by 0.3 for an early metal's d and 0.7 for a metal's p."}, "notes": ["Our DFT code projects the states on free atoms' orbitals, made orthogonal by Löwdin's method, and our own script averages over energy, so counts and shares are approximate.", "A shell's centre is the mean energy of the middle 80% of its filled states, over all its element's atoms, and its marks are the means around their 10% and 90% points. Its count includes its share of the bonds, so a formally empty shell has one too.", "In our tests against measurement (in arXiv:1505.05245 and arXiv:2007.11150), r²SCAN put the d states of Zn and Cd 1.6 to 3.2 eV too high.", "Energies are from the valence-band top, and states are counted down to −12 eV, or −17 for Zn 3d. A shell may have gaps between its marks, so its centre is a mean and needn't be a level. Weight in a distant band can pull a mark far out, and the centre too.", "The shares of the highest filled and the lowest empty state are means over any states that are degenerate with them. Those within 0.3 eV can differ, since a flatter band nearby can outweigh that state.", "The rest of the states lies in shells that aren't named, such as most elements' outer s, or in no orbital, as between the atoms. Most metals' empty p shells aren't projected on, so their neighbours' counts and shares take in part of that weight.", "The remaining notes are on the crystal's structure and ground state.", "In a crystal of molecules, the gap in r²SCAN+rVV10 was typically 35 to 45% narrower than by G₀W₀ in our tests."], "caution": "Some of these results are doubtful; see the notes after them.", "values": {"filled_shells": {"N 2p": {"electrons_per_atom": 3.4, "centre_eV": -4.71, "lower_mark_eV": -9.6, "upper_mark_eV": -0.4}, "H 1s": {"electrons_per_atom": 0.4, "centre_eV": -6.66, "lower_mark_eV": -8.9, "upper_mark_eV": -3.8}, "Zn 3d": {"electrons_per_atom": 10.0, "centre_eV": -3.37, "lower_mark_eV": -5.0, "upper_mark_eV": -1.2}, "C 2p": {"electrons_per_atom": 2.4, "centre_eV": -4.87, "lower_mark_eV": -10.2, "upper_mark_eV": -0.5}, "O 2p": {"electrons_per_atom": 4.9, "centre_eV": -3.22, "lower_mark_eV": -7.2, "upper_mark_eV": -0.5}}, "shares_within_0.3_eV_of_the_valence_band_top_percent": {"O 2p": 59, "C 2p": 19, "N 2p": 10, "Zn 3d": 9, "the rest": 3}, "shares_within_0.3_eV_of_the_conduction_band_bottom_percent": {"N 2p": 40, "C 2p": 36, "O 2p": 19, "H 1s": 1, "the rest": 4}, "shares_of_the_highest_filled_state_percent": {"O 2p": 86, "Zn 3d": 10, "C 2p": 1, "N 2p": 1, "the rest": 2}, "shares_of_the_lowest_empty_state_percent": {"N 2p": 40, "C 2p": 36, "O 2p": 19, "H 1s": 1, "the rest": 5}}, "structure": {"cell": {"a": 6.071, "b": 7.546, "c": 10.811, "alpha": 86.37, "beta": 80.17, "gamma": 78.97}, "sites": [["N", "2i", 0.1368, 0.2159, 0.3369], ["N", "2i", 0.2367, 0.1577, 0.4351], ["H", "2i", 0.1069, 0.9249, 0.1441], ["H", "2i", 0.1843, 0.257, 0.8913], ["H", "2i", 0.1711, 0.6018, 0.1957], ["H", "2i", 0.2569, 0.6402, 0.4236], ["H", "2i", 0.2346, 0.4428, 0.9175], ["H", "2i", 0.2823, 0.9474, 0.0188], ["H", "2i", 0.3218, 0.7638, 0.8719], ["H", "2i", 0.3986, 0.0827, 0.4208], ["H", "2i", 0.4108, 0.4994, 0.2195], ["H", "2i", 0.3963, 0.9376, 0.8056], ["Zn", "2i", 0.2241, 0.2592, 0.1365], ["C", "2i", 0.0724, 0.6963, 0.6168], ["C", "2i", 0.0984, 0.2052, 0.5447], ["C", "2i", 0.1055, 0.6993, 0.4856], ["C", "2i", 0.1749, 0.1517, 0.6665], ["C", "2i", 0.2234, 0.6176, 0.7076], ["O", "2i", 0.0481, 0.2175, 0.7645], ["O", "2i", 0.136, 0.6402, 0.8245], ["O", "2i", 0.1894, 0.0094, 0.0923], ["O", "2i", 0.2544, 0.3169, 0.9479], ["O", "2i", 0.299, 0.5087, 0.1612], ["O", "2i", 0.3589, 0.0424, 0.6665], ["O", "2i", 0.4203, 0.5405, 0.6699], ["O", "2i", 0.4208, 0.8511, 0.8775]], "relaxed_in": "r²SCAN+rVV10", "starting_structure": "a measured one from the Crystallography Open Database"}, "ground_state": {"method": "r²SCAN+rVV10", "program": "our DFT code", "energy_above_hull_meV_per_atom": 120, "magnetic_order": "none"}, "notes_on_the_results": {"notes": ["What a shell has below the lowest energy that is counted, as in the 2s bands of N, O and F, is left out, so its count can be short. That limit may run through a band here, so the marks and centres of C 2p may depend on it."]}, "run_times": {"this_property": ["Our DFT code, r²SCAN+rVV10 single point with density of states (52 atoms, 60 k-points, 480-point k-mesh for the density of states): 4.8 min on 16 vCPUs (Intel Xeon)."]}}